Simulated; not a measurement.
{"formula": "Na7O2I3", "space_group": "I4/mmm", "property": "refractive index and optical absorption", "method": {"name": "r²SCAN by independent particles, moved to HSE06's gap, without excitons, local fields, phonons or spin–orbit coupling", "program": "dft", "known_error": "In our tests on 54 crystals with direct gaps over 1.2 eV, it missed the refractive index measured below the gap by 3% on average, while Abbe numbers were about a quarter too high, and absorption near the edge was often only half the measured."}, "notes": ["If p, d or f levels of I form a band edge, spin–orbit coupling mixes them, which can shrink the spread between polarisations.", "The onsets share the error of HSE06's gap. In our tests on 150 semiconductors to which it gave 1 to 4 eV, HSE06 missed the measured gap by 0.3 eV on average, and was up to about 1 eV too narrow in ionic ones.", "The remaining notes are on the crystal's structure and ground state.", "The gap in r²SCAN is typically 20 to 30% too narrow, by our tests."], "caution": "Some of these results are doubtful; see the notes after them.", "structure": {"cell": {"a": 4.653, "c": 25.28}, "sites": [["Na", "2a", 0, 0, 0], ["Na", "4e", 0, 0, 0.1817], ["Na", "8g", 0, 0.5, 0.0929], ["O", "4e", 0, 0, 0.0921], ["I", "2b", 0, 0, 0.5], ["I", "4e", 0, 0, 0.3115]], "relaxed_in": "r²SCAN", "starting_structure": "a calculated one, made by putting other elements into a structure from the Materials Project or the Crystallography Open Database and relaxing it with the learned potential PET-OMat"}, "values": {"refractive_index_at_long_wavelengths": 1.8, "electronic_permittivity": 3.24, "refractive_index_at_589_nm": 1.85, "birefringence_at_long_wavelengths": 0.002, "birefringence_at_589_nm": 0.002, "abbe_number": 22, "onset_of_direct_absorption_at_1_per_μm_eV": 3.61, "onset_above_band_gap_eV": 0.06, "onset_of_direct_absorption_at_10_per_μm_eV": 5.09, "direct_absorption_at_589_nm_per_μm": 0, "efficiency_of_an_ideal_solar_cell_0.5_μm_thick_by_direct_absorption_percent": 0.8}, "ground_state": {"method": "r²SCAN", "program": "dft", "energy_above_hull_meV_per_atom": 0, "magnetic_order": "none"}, "notes_on_the_results": {"notes": ["Every transition is moved up by 0.65 eV, which makes the least direct gap 3.56 eV, as in HSE06. That is also its band gap.", "The transition across r²SCAN's least direct gap, at Γ, is allowed: its Kane energy 2|p|²/m is 2.22 eV, as a mean over polarisations (3.3 across c and 0.00 along c). That is summed over the 2 transitions within about 0.03 eV of the lowest. Another strong transition lies only 0.09 eV higher, and isn't counted.", "Some polarisation reaches 1 per μm at 3.59 eV, and at 3.67 eV all of them do, a spread of 0.08 eV. By axis, it is first reached at 3.59 eV across c and 3.67 eV along c.", "Up to 11 eV, the mean ε₂, smoothed by 0.1 eV, has peaks of 2.6 at 6.0 eV and 6.6 at 8.0 eV.", "Spin–orbit coupling, which is left out, narrows the least direct gap by 0.06 eV, and may move the onsets by as much."]}, "run_times": {"this_property": ["HSE06 single point with band energies (12 atoms, 49 k-points, bands at 4 k-points): 16 s on 16 vCPUs (AMD EPYC).", "r²SCAN single point with independent-particle optics (12 atoms, 72 k-points, 115 bands, k·p interpolation between the k-points): 92 s on 4 vCPUs (Intel Xeon).", "r²SCAN single point with independent-particle optics (12 atoms, 72 k-points, 1 k-point for the optics, 24 empty bands): 24 s on 4 vCPUs (Intel Xeon).", "Together these used 12 vCPU-minutes."]}}